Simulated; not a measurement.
{"formula": "Sr5Al5Sb", "space_group": "P-6m2", "property": "plasma frequency and Fermi velocity", "method": {"name": "r²SCAN", "program": "The DFT code and BoltzTraP2 26.3.1", "known_error": "In our tests on 28 metals, its plasma frequencies missed the measured ones by 13% in the median and were mostly too high, most of all in the magnets Fe and FeSn, at 1.7 and 2.6 times the measured."}, "notes": ["BoltzTraP2 interpolated the bands from 364 irreducible k-points. The sums over the Fermi surface are at 300 K, without spin–orbit coupling. The plasma frequency is Drude's, unscreened. All electrons are taken to have one mean free path λ, which isn't calculated. Correlations that make electrons heavier are left out."], "caution": "Some of these results are doubtful; see the notes after them.", "structure": {"cell": {"a": 5.818, "c": 10.802}, "sites": [["Sr", "1a", 0, 0, 0], ["Sr", "2h", "1/3", "2/3", 0.3259], ["Sr", "2i", "2/3", "1/3", 0.2089], ["Al", "2g", 0, 0, 0.3077], ["Al", "3k", 0.8267, 0.1733, 0.5], ["Sb", "1c", "1/3", "2/3", 0]], "relaxed_in": "r²SCAN", "starting_structure": "a calculated one, made by putting other elements into a structure from the Materials Project or the Crystallography Open Database and relaxing it with the learned potential PET-OMat"}, "values": {"plasma_frequency_eV": 0.56, "rms_fermi_velocity_1e5_m_per_s": 2.45, "resistivity_times_mean_free_path_1e-16_ohm_m2": 419, "lowest_plasma_frequency_eV": 0.54, "highest_plasma_frequency_eV": 0.6, "resistivity_times_mean_free_path_along_best_axis_1e-16_ohm_m2": 398, "resistivity_times_mean_free_path_along_worst_axis_1e-16_ohm_m2": 430}, "ground_state": {"method": "r²SCAN", "program": "dft", "energy_above_hull_meV_per_atom": 18, "magnetic_order": "none"}, "notes_on_the_results": {"notes": ["The plasma frequency is 0.54 eV in the ab plane and 0.60 along c, with a root mean square of 0.56. On their own k-mesh, these sums have 0.058 states per eV and atom at the Fermi level.", "The resistivity times λ is 430 × 10⁻¹⁶ Ω m² in the ab plane and 398 along c, with a harmonic mean of 419.", "In this method it has few carriers, whose number rests on a slight overlap of the bands, so these figures are only rough.", "The remaining notes are on the crystal's structure and ground state.", "The ground state's bands, in r²SCAN, touch or overlap only slightly, and that functional can close a real gap."]}, "run_times": {"this_property": ["r²SCAN single point with band energies (11 atoms, 196 k-points, bands at 30 k-points): 23 s on 4 vCPUs (AMD EPYC).", "r²SCAN single point with band energies, 6 runs (11 atoms, 196 k-points): from 14 s (bands at 64 k-points) to 24 s (bands at 320 k-points) on 16 vCPUs (AMD EPYC), summing to 2.0 min.", "BoltzTraP2, band interpolation and Boltzmann transport, 4 runs (11 atoms, 5 bands): from 2 s (30 irreducible k-points) to 4 s (364 irreducible k-points) on 4 vCPUs (AMD EPYC), summing to 12 s.", "Together these used 35 vCPU-minutes."]}}